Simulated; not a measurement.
{"formula": "LiZrP", "space_group": "I4/mmm", "property": "optical response and colour of a metal", "method": {"name": "r²SCAN", "program": "dft", "known_error": "In our tests on 21 metals, its reflectance near 633 nm missed the measured one by 4 percentage points in the median, but by 19 to 28 in copper, TiN and AuAl₂, and in an earlier test by 38 in VN."}, "notes": ["The spectrum is that of independent particles, without local fields or spin–orbit coupling. The free electrons' damping isn't calculated, but taken as 0.1 eV. The transitions between bands are smeared by 0.1 eV, and their lifetimes, which would smooth peaks and dips, are left out.", "A reflectance is a flat surface's at normal incidence, and the colour is that of its mirror reflection in daylight. They and ε are means over polarisations. The film is free-standing and has that mean ε, and the sunlight is AM1.5G. The sphere is far smaller than the wavelength, and a value for a range is a mean over photon energy.", "The lowest plasmon is taken as the first energy at which ε₁ rises through zero with an ε₂ under 2, or under 5 if that zero is sharp. The strongest peak of energy loss can lie far higher. Over 8 eV ε₁ often grazes zero, so the plasmon can be many eV wide, and another zero could have counted. Its energy hasn't been tested against measurement."], "structure": {"cell": {"a": 3.67, "c": 14.254}, "sites": [["Li", "4c", 0, 0.5, 0], ["Zr", "4e", 0, 0, 0.1786], ["P", "4e", 0, 0, 0.3695]], "relaxed_in": "r²SCAN", "starting_structure": "a guess, made by putting other elements into another crystal's structure, and relaxing or resizing it with learned potentials"}, "values": {"unscreened_plasma_energy_of_free_electrons_eV": 3.94, "least_unscreened_plasma_energy_over_polarisations_eV": 3.1, "polarisation_of_plasmon_and_onset": "across c", "lowest_plasmon_eV": 17.97, "interband_onset_eV": null, "reflectance_percent": {"450 nm": 39, "550 nm": 46, "633 nm": 47, "650 nm": 49}, "permittivity_at_633_nm": {"ε1": 0.1, "ε2": 13}, "interband_ε2": {"0.5 eV": 11, "0.75 eV": 16, "1 eV": 23, "1.25 eV": 28, "1.5 eV": 23, "2 eV": 13, "3 eV": 9.4, "5 eV": 8.3}, "colour_CIELAB": {"L*": 73, "a*": 0, "b*": 7, "C*": 7}, "sunlight_absorbed_by_an_opaque_piece_percent": 50, "daylight_through_a_10_nm_film_percent": 35, "width_of_hyperbolic_range_eV": 0.0, "absorption_of_a_small_sphere_in_water_um2_per_um3": {"400 to 700 nm": 20, "700 to 1350 nm": 5.9}, "mean_interband_ε2_from_800_to_2500_nm": 21}, "ground_state": {"method": "r²SCAN", "program": "dft", "energy_above_hull_meV_per_atom": 0, "magnetic_order": "none"}, "notes_on_the_results": {"notes": ["The free electrons' plasma energy is 3.94 eV (4.3 across c and 3.1 along c). The plasmon is given for light polarised across c, where the crystal conducts best. That polarisation's ε₁ first rises through zero at 0.77 eV, but with an ε₂ of 16 that is too damped to count as a plasmon. The lowest zero that is sharp, or has little loss, is the plasmon at 17.97 eV.", "Up to 8 eV, the mean ε₂ of the transitions between bands has local peaks of 28 at 1.2 eV, 10 at 4.4 eV and 7.8 at 7.5 eV. For light polarised across c, the ε₂ of the transitions between bands is already over 1 at 0.3 eV, the lowest energy that is looked at, so no onset is given. A clear window, in which it stays under 1 just above the plasmon, is looked for only where the plasmon lies under 5 eV.", "At 633 nm, by axis, ε is −1.4 + 12i across c and 3.1 + 16i along c.", "The absorption of a small sphere of it in water has no strong, clear peak between 0.5 and 5 eV, but rises to 48 μm² per μm³ by 5 eV. The sphere's plasmon needs ε₁ near −3.5 and a small ε₂.", "From 5.72 eV to 6.95 eV, ε₁ is negative for one polarisation and positive for another, and that is the widest of several such stretches. But to count as hyperbolic it has to be larger in size than ε₂ in both, and no such range is 0.05 eV wide. Within that stretch it comes nearest at 6.60 eV, where ε is −1.9 + 6.9i across c and 3.4 + 6.6i along c."]}, "run_times": {"this_property": ["r²SCAN single point with independent-particle optics (6 atoms, 576 k-points, 61 bands, k·p interpolation between the k-points): 50 s on 4 vCPUs (Intel Xeon)."]}}